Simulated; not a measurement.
{"formula": "MgCrV(PO4)2F2", "space_group": "P-1", "property": "core-level shift in X-ray photoemission", "of": {"line": "Cr 2p", "reference": "chromium, in space group 229"}, "method": {"name": "r²SCAN without a U or spin–orbit coupling, with a core electron taken out of one atom in a supercell of 120 atoms, and the valence electrons relaxed (ΔSCF). Our own script subtracts the reference crystal's result", "program": "VASP 6.6.1, with our DFT code and pydefect 0.10.1 for a charged supercell's images", "known_error": "Our only tests on magnets were ten lines of Fe, Co, Ni, NiO, Co₃Sn₂S₂, CuBi₂O₄ and VN (to which r²SCAN gives moments), of which divalent Cu's lay 1.5 eV below the measured one, and the others from 0.7 below to 0.4 above, while in ionic oxides without moments most lines were about 1 eV too high."}, "notes": ["The hole leaves the supercell charged. The screening part includes a correction of +0.52 eV for its periodic images, with the electrons' permittivity of 3.2 to 3.8 that our DFT code gives in PBEsol+U.", "Counted from the valence band's top, as the known error's measurements of such crystals are too, a shift tells as much of that top as of the atom's charge. Counted from the Fermi level, as most spectra are, the line would lie higher by up to that top's real distance from the conduction band. The top is r²SCAN's, whose error differs between kinds of state, so a small shift between two crystals with unlike tops may be the functional's.", "A positive shift is a higher binding energy than the reference's. The initial-state part is from the level's depth in the ground state, and the screening part is positive where the hole is screened less well than in the reference. Satellites, vibrations and surfaces are left out.", "The level's depth is from the crystal's own cell, and the screening part from two runs of the supercell with the same settings, with the hole and without. There the hole's atom is a species of its own, and the others may have softer PAW files.", "The reference was calculated at its measured structure.", "The remaining notes are on the crystal's structure and ground state.", "In our tests on oxides, the gap in r²SCAN with a U missed measured ones by 0.5 eV on average, and was about as often too wide as too narrow.", "r²SCAN+U can choose the wrong magnetic order, or give one to a crystal that really has none."], "caution": "Some of these results are doubtful; see the notes after them.", "values": {"binding_energy_shift_eV": null, "counted_from": "the valence band's top", "reference_counted_from": "the Fermi level"}, "structure": {"cell": {"a": 5.087, "b": 5.384, "c": 7.277, "alpha": 110.87, "beta": 108.65, "gamma": 91.8}, "sites": [["Mg", "1a", 0, 0, 0], ["Cr", "1c", 0, 0.5, 0], ["V", "1f", 0.5, 0, 0.5], ["P", "2i", 0.3834, 0.6038, 0.7453], ["O", "2i", 0.1791, 0.6812, 0.8688], ["O", "2i", 0.3095, 0.3103, 0.0897], ["O", "2i", 0.3231, 0.3014, 0.6261], ["O", "2i", 0.3466, 0.769, 0.6112], ["F", "2i", 0.1443, 0.8538, 0.2311]], "relaxed_in": "r²SCAN+U (U = 1 eV on Cr and 1 eV on V)", "starting_structure": "a calculated one from the Materials Project"}, "ground_state": {"method": "r²SCAN+U", "program": "our DFT code", "energy_above_hull_meV_per_atom": 39, "magnetic_order": "antiferromagnetic"}, "notes_on_the_results": {"notes": ["Without any hole, VASP's electrons ended with other moments or a much narrower gap, and so not in the crystal's own state. These numbers are that other state's, and aren't counted as this crystal's values.", "These are the figures that aren't counted. Cr: 575.39 eV, which is 1.13 higher than in chromium: +0.15 from the level's depth in the ground state, and +0.97 from the screening of the hole.", "The spins were started in the crystal's antiferromagnetic order, but without its U. The reference, chromium, is calculated with no moments allowed, so any shift includes what the moments themselves do. The calculated moment on Cr, if it is real, would split the line into a multiplet. That is left out, since the level is averaged over both spins, so a spectrum's tallest peak may lie elsewhere. The hole changes its atom's valence moment from 2.4 to 3.5 μB. A real line then has satellites, and this is the energy of its best screened part.", "In r²SCAN, whose gaps are usually too narrow, the hole pulls an empty level down to the valence band, and 0.4 electrons fall into it. That makes the energy less sure than usual. If a real hole does so too, its line has satellites, and this is the energy of its best screened part."]}, "run_times": {"this_property": ["Our DFT code, PBEsol+U DFPT permittivity and Born charges with their ground state (30 atoms, 105 k-points, further k-points of its own for the field's response, spin-polarised): 2.9 min on 16 vCPUs (AMD EPYC).", "pydefect, image-charge correction: 2 s on 4 vCPUs (AMD EPYC).", "Its runs, timed or not, include those on its reference."]}}